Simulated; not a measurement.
{"subject": "Diffusion of Ta along the coincidence interface of Ir(111) with Ta-terminated WC-type TaN(0001)", "series": ["Solutes and the host's own atoms diffusing along the coincidence interface of Ir(111) with Ta-terminated WC-type TaN(0001), in which the moving element changes", "Diffusion of Ta along interfaces of Ir (fcc), in which the liner or cap changes"], "method": "Plane-wave PAW r²SCAN, at a cutoff of 570 eV, with no spin–orbit coupling, zero-point energy, tunnelling or entropy. The periodic cell has 187 sites and one defect, 10.9 Å from its images. Its size is fixed, as are the atoms at its second interface, 13.4 Å away through the Ir and 10.9 Å on the other side. The perfect crystal's cell has 108 sites, and meshes that are about as dense. A learned potential proposed the defect's forms and the hops between them, some of several atoms at once, from 4.5 Å into the Ir, where heights are negative, to 1.0 Å beyond the interface. The guest wasn't tried on the sites of the TaN or inside that, where it may lie lower. An optimiser of ours then relaxed on r²SCAN's forces the forms that might be lowest, and the forms and saddles of the lowest routes, aiming at 0.03 eV/Å, on 4 k-points and with a Gaussian smearing of 0.25 eV. Those runs had no spin. It passed by those of the host's hops that the potential, corrected by the case's DFT results, put about 0.3 eV or more under their route's top. Hops in which atoms pass from site to site in a ring round the cell were left out. Each relaxed hop was traced from end to end, in steps that move no atom by more than about 1 Å, so a short one may have no points but its ends and its top. No frequencies were calculated. Each energy is a single point on 25 k-points, with a search for lower electronic states, extrapolated from a smearing of 0.15 eV. There the program solves a few k-points and interpolates to the rest, and the search's trials take a coarser mesh. The other methods are such single points on r²SCAN's deciding structures, on 25 k-points, scaled to their own volume of Ir: PBEsol (480 eV, lengths × 0.9959) and RPBE (480 eV, lengths × 1.011). Lengths, charges and moments are r²SCAN's. A route is a chain of hops that carries Ta on without end, at least partly along the named direction, and its migration barrier is its highest point over that defect's lowest form. A guest and its vacancy or extra atom travel together, within about half the cell's width, so routes on which they part are left out. Each activation energy counts from the lowest state in its own cell, so where the interface binds the mover it can have a higher one than the crystal and still carry more. An activation energy adds the cost of forming that defect from the lowest state of Ta in the same cell, with the host's atoms taken from or given to the perfect crystal.", "known_errors": "In random cases without a gap, a second search, twice as hard and on another potential, changed the easiest direction's value by 0.03 eV on average (2% of the mean value), and by over 0.1 eV in 4 of 32, and the other direction's by 0.02 eV on average (1% of the mean value), and by over 0.1 eV in 3 of 32. In tests, mostly of metals' grain boundaries, a new search in a cell of about twice the area changed the easiest direction's value by 0.15 eV on average (8% of the mean value), and by over 0.1 eV in 7 of 12, and the other direction's by 0.13 eV on average (6% of the mean value), and by over 0.1 eV in 3 of 11. One ordered boundary or interface at 0 K isn't a real one, which is more disordered and has many routes.", "lab_check": "This sort missed its lab check, of activation energies along wires' interfaces. Differences between liners or caps were off by 0.39 eV, or 128% of their measured size. Real liners and caps are often amorphous, and ours are crystals.", "clean_interface": {"method": "r²SCAN", "surface_cells_of_wire_and_partner": [16, 13], "angle_between_their_shortest_lattice_vectors_deg": 13.9, "wire_strain_percent": 0, "partner_principal_strains_percent": [2.7, 2.7], "wire_thickness_A": 13.4, "partner_thickness_A": 10.9, "wire_atoms_in_a_full_layer": 16, "wire_atoms_added_at_the_interface": 0, "wires_outer_layers": [{"atoms": 16, "spacing_from_the_partners_first_layer_A": 2.27}], "pairs_across_the_interface": {"Ir-N": {"shortest_A": 3.61}, "Ir-Ta": {"shortest_A": 2.5, "within_3.73_A": {"pairs_per_nm2": 52.7, "mean_A": 3.01}}}, "work_of_separation_J_m2": 6.1, "work_of_parting_one_layer_within_the_wire_J_m2": 3.76, "found_by": "learned potentials' searches over translations and the number of the wire's atoms, with the lowest forms relaxed in r²SCAN. The orientation and termination were chosen, and the interface was kept sharp."}, "in_the_perfect_crystal": [{"defect": "Ta on a site", "searched": {"PET-MAD": {"starts": 5, "forms": 1}, "r²SCAN": {"forms": 1}}, "forms": [{"form": "A", "Ta": {"neighbours_A": {"Ir": [2.72, 2.72, 2.72, 2.72, 2.72, 2.72, 2.72, 2.72, 2.72, 2.72, 2.72, 2.72]}, "next_atom_beyond_those_A": 3.84, "Voronoi_volume_A3": 14.2, "from_the_nearest_Ir_site_A": 0.0, "Bader_charge_e": 1.77}, "over_the_lowest_form_eV": {"r²SCAN": 0.0}}], "lowest_form_over_the_lowest_state_of_Ta_here_eV": {"r²SCAN": 0.0, "PBEsol": 0.0, "RPBE": 0.0}}, {"defect": "Ta in place of Ir, with one Ir vacancy", "searched": {"PET-MAD": {"starts": 20, "forms": 5, "paths": 15}, "r²SCAN": {"forms": 3, "paths": 2, "further_tops_looked_at": 2}}, "forms": [{"form": "A", "Ta": {"neighbours_A": {"Ir": [2.7, 2.7, 2.7, 2.7, 2.72, 2.72, 2.73, 2.74, 2.74, 2.74, 2.74, 2.78]}, "next_atom_beyond_those_A": 3.81, "Voronoi_volume_A3": 14.3, "from_the_nearest_Ir_site_A": 0.05, "Bader_charge_e": 1.78}, "emptiest_Ir_site_before_it_was_emptied": {"neighbours_A": {"Ir": [2.72, 2.72, 2.72, 2.72, 2.72, 2.72, 2.72, 2.72, 2.72, 2.72, 2.72, 2.72]}, "next_atom_beyond_those_A": 3.84, "Voronoi_volume_A3": 14.2}, "nearest_atom_to_that_site_now_A": 2.66, "Ta_to_that_A": 5.39, "over_the_lowest_form_eV": {"r²SCAN": 0.0}}, {"form": "B", "Ta": {"neighbours_A": {"Ir": [2.71, 2.71, 2.71, 2.72, 2.72, 2.72, 2.72, 2.72, 2.72, 2.72, 2.74, 2.74]}, "next_atom_beyond_those_A": 3.84, "Voronoi_volume_A3": 14.2, "from_the_nearest_Ir_site_A": 0.0, "Bader_charge_e": 1.76}, "emptiest_Ir_site_before_it_was_emptied": {"neighbours_A": {"Ir": [2.72, 2.72, 2.72, 2.72, 2.72, 2.72, 2.72, 2.72, 2.72, 2.72, 2.72, 2.72]}, "next_atom_beyond_those_A": 3.84, "Voronoi_volume_A3": 14.2}, "nearest_atom_to_that_site_now_A": 2.67, "Ta_to_that_A": 4.71, "over_the_lowest_form_eV": {"r²SCAN": 0.24}}, {"form": "C", "Ta": {"neighbours_A": {"Ir": [2.67, 2.67, 2.67, 2.67, 2.71, 2.71, 2.76, 2.76, 2.76, 2.76, 2.78]}, "next_atom_beyond_those_A": 3.74, "Voronoi_volume_A3": 15.4, "from_the_nearest_Ir_site_A": 0.09, "Bader_charge_e": 1.77}, "emptiest_Ir_site_before_it_was_emptied": {"neighbours_A": {"Ir": [2.72, 2.72, 2.72, 2.72, 2.72, 2.72, 2.72, 2.72, 2.72, 2.72, 2.72, 2.72]}, "next_atom_beyond_those_A": 3.84, "Voronoi_volume_A3": 14.2}, "nearest_atom_to_that_site_now_A": 2.63, "Ta_to_that_A": 2.63, "over_the_lowest_form_eV": {"r²SCAN": 0.24}}], "lowest_form_over_the_lowest_state_of_Ta_here_eV": {"r²SCAN": 1.54, "PBEsol": 1.79, "RPBE": 1.46}, "main_hops": [{"hop": 1, "between_forms": ["C", "C"], "atoms_that_move_A": [["Ta", 2.54]], "Ta_at_the_top": {"neighbours_A": {"Ir": [2.49, 2.49, 2.49, 2.49, 2.95, 2.95, 2.95, 2.95]}, "next_atom_beyond_those_A": 3.58, "Voronoi_volume_A3": 17.9, "Bader_charge_e": 1.77}, "top_over_its_two_ends_eV": {"r²SCAN": [2.39, 2.39]}, "top_over_the_lowest_form_eV": {"r²SCAN": 2.62}}, {"hop": 2, "between_forms": ["C", "B"], "atoms_that_move_A": [["Ir", 2.66]], "Ir_at_the_top": {"neighbours_A": {"Ir": [2.49, 2.49, 2.49, 2.5, 2.86, 2.91, 2.91, 2.96]}, "next_atom_beyond_those_A": 3.53, "Voronoi_volume_A3": 17.8, "Bader_charge_e": 0.06}, "top_over_its_two_ends_eV": {"r²SCAN": [2.6, 2.6]}, "top_over_the_lowest_form_eV": {"r²SCAN": 2.84}}], "lowest_route_in_any_direction": {"hops_in_a_repeat": 7, "repeat_A": 2.72, "highest_hop": 2, "migration_barrier_eV": {"r²SCAN": 2.84, "PBEsol": 2.95, "RPBE": 2.65}}}, {"defect": "Ta as an interstitial, or on a site beside an interstitial Ir atom", "not_calculated": "The learned potential put this defect's forms, and any routes that it found, over 1 eV above another's."}], "at_the_interface": [{"defect": "Ta on a site", "searched": {"PET-MAD": {"starts": 28, "forms": 12}, "r²SCAN": {"forms": 5}}, "forms": [{"form": "A", "Ta": {"height_A": -3.34, "neighbours_A": {"Ir": [2.7, 2.7, 2.7, 2.71, 2.72, 2.72, 2.75, 2.75, 2.75, 2.76, 2.76, 2.76]}, "next_atom_beyond_those_A": 3.85, "Voronoi_volume_A3": 14.4, "from_the_nearest_Ir_site_A": 0.07, "Bader_charge_e": 1.75}, "over_the_lowest_form_eV": {"r²SCAN": 0.0}}, {"form": "B", "Ta": {"height_A": -3.32, "neighbours_A": {"Ir": [2.69, 2.71, 2.72, 2.72, 2.73, 2.73, 2.75, 2.75, 2.77, 2.77, 2.8, 2.83]}, "next_atom_beyond_those_A": 3.78, "Voronoi_volume_A3": 14.7, "from_the_nearest_Ir_site_A": 0.05, "Bader_charge_e": 1.74}, "over_the_lowest_form_eV": {"r²SCAN": 0.09}}], "lowest_form_over_the_lowest_state_of_Ta_here_eV": {"r²SCAN": 0.0, "PBEsol": 0.0, "RPBE": 0.0}}, {"defect": "Ta in place of Ir, with one Ir vacancy", "searched": {"PET-MAD": {"starts": 292, "forms": 274, "paths": 532}, "r²SCAN": {"forms": 33, "paths": 17, "further_tops_looked_at": 15}}, "forms": [{"form": "A", "Ta": {"height_A": -3.36, "neighbours_A": {"Ir": [2.68, 2.7, 2.71, 2.72, 2.73, 2.73, 2.75, 2.76, 2.76, 2.76, 2.8, 2.83]}, "next_atom_beyond_those_A": 3.76, "Voronoi_volume_A3": 14.6, "from_the_nearest_Ir_site_A": 0.06, "Bader_charge_e": 1.77}, "emptiest_Ir_site_before_it_was_emptied": {"height_A": -3.46, "neighbours_A": {"Ir": [2.66, 2.66, 2.7, 2.7, 2.7, 2.71, 2.71, 2.71, 2.74, 2.74, 2.75, 2.77]}, "next_atom_beyond_those_A": 3.79, "Voronoi_volume_A3": 14.1}, "nearest_atom_to_that_site_now_A": 2.49, "Ta_to_that_A": 5.41, "over_the_lowest_form_eV": {"r²SCAN": 0.0}}, {"form": "B", "Ta": {"height_A": -3.37, "neighbours_A": {"Ir": [2.68, 2.7, 2.71, 2.72, 2.72, 2.73, 2.73, 2.74, 2.75, 2.76, 2.78, 2.85]}, "next_atom_beyond_those_A": 3.75, "Voronoi_volume_A3": 14.5, "from_the_nearest_Ir_site_A": 0.05, "Bader_charge_e": 1.74}, "emptiest_Ir_site_before_it_was_emptied": {"height_A": -3.42, "neighbours_A": {"Ir": [2.68, 2.69, 2.7, 2.7, 2.71, 2.71, 2.72, 2.72, 2.72, 2.76, 2.81, 2.88]}, "next_atom_beyond_those_A": 3.8, "Voronoi_volume_A3": 14.4}, "nearest_atom_to_that_site_now_A": 2.59, "Ta_to_that_A": 4.72, "over_the_lowest_form_eV": {"r²SCAN": 0.56}}, {"form": "C", "Ta": {"height_A": -3.36, "neighbours_A": {"Ir": [2.67, 2.68, 2.69, 2.72, 2.72, 2.74, 2.75, 2.75, 2.78, 2.79, 2.83]}, "next_atom_beyond_those_A": 3.68, "Voronoi_volume_A3": 15.6, "from_the_nearest_Ir_site_A": 0.08, "Bader_charge_e": 1.74}, "emptiest_Ir_site_before_it_was_emptied": {"height_A": -3.42, "neighbours_A": {"Ir": [2.68, 2.69, 2.7, 2.7, 2.71, 2.71, 2.72, 2.72, 2.72, 2.76, 2.81, 2.88]}, "next_atom_beyond_those_A": 3.8, "Voronoi_volume_A3": 14.4}, "nearest_atom_to_that_site_now_A": 2.61, "Ta_to_that_A": 2.63, "over_the_lowest_form_eV": {"r²SCAN": 0.64}}, {"form": "D", "Ta": {"height_A": -3.36, "neighbours_A": {"Ir": [2.68, 2.69, 2.69, 2.69, 2.72, 2.74, 2.75, 2.75, 2.77, 2.8, 2.91]}, "next_atom_beyond_those_A": 3.72, "Voronoi_volume_A3": 15.9, "from_the_nearest_Ir_site_A": 0.09, "Bader_charge_e": 1.74}, "emptiest_Ir_site_before_it_was_emptied": {"height_A": -3.39, "neighbours_A": {"Ir": [2.69, 2.7, 2.7, 2.7, 2.71, 2.71, 2.73, 2.73, 2.76, 2.77, 2.77, 2.78]}, "next_atom_beyond_those_A": 3.72, "Voronoi_volume_A3": 14.4}, "nearest_atom_to_that_site_now_A": 2.63, "Ta_to_that_A": 2.63, "over_the_lowest_form_eV": {"r²SCAN": 0.72}}, {"form": "E", "Ta": {"height_A": -3.36, "neighbours_A": {"Ir": [2.68, 2.69, 2.69, 2.7, 2.7, 2.72, 2.72, 2.76, 2.8, 2.83, 2.89]}, "next_atom_beyond_those_A": 3.75, "Voronoi_volume_A3": 15.8, "from_the_nearest_Ir_site_A": 0.1, "Bader_charge_e": 1.74}, "emptiest_Ir_site_before_it_was_emptied": {"height_A": -3.41, "neighbours_A": {"Ir": [2.69, 2.69, 2.69, 2.71, 2.71, 2.71, 2.72, 2.72, 2.72, 2.78, 2.78, 2.78]}, "next_atom_beyond_those_A": 3.84, "Voronoi_volume_A3": 14.3}, "nearest_atom_to_that_site_now_A": 2.63, "Ta_to_that_A": 2.63, "over_the_lowest_form_eV": {"r²SCAN": 0.73}}], "lowest_form_over_the_lowest_state_of_Ta_here_eV": {"r²SCAN": 1.03, "PBEsol": 1.3, "RPBE": 0.99}, "main_hops": [{"hop": 1, "between_forms": ["one that isn't listed", "one that isn't listed"], "atoms_that_move_A": [["Ta", 2.66]], "Ta_at_the_top": {"height_A": -3.42, "neighbours_A": {"Ir": [2.46, 2.51, 2.53, 2.59, 2.77, 2.82, 2.87, 2.89]}, "next_atom_beyond_those_A": 3.52, "Voronoi_volume_A3": 17.7, "Bader_charge_e": 1.74}, "top_over_the_lowest_form_eV": {"r²SCAN": 2.72}}, {"hop": 2, "between_forms": ["C", "D"], "atoms_that_move_A": [["Ta", 2.56]], "Ta_at_the_top": {"height_A": -3.29, "neighbours_A": {"Ir": [2.51, 2.52, 2.52, 2.55, 2.82, 2.89, 3.03, 3.08]}, "next_atom_beyond_those_A": 3.52, "Voronoi_volume_A3": 18.2, "Bader_charge_e": 1.73}, "top_over_its_two_ends_eV": {"r²SCAN": [2.15, 2.06]}, "top_over_the_lowest_form_eV": {"r²SCAN": 2.78}}, {"hop": 3, "between_forms": ["B", "E"], "atoms_that_move_A": [["Ir", 2.69]], "Ir_at_the_top": {"height_A": -3.27, "neighbours_A": {"Ir": [2.48, 2.49, 2.54, 2.55, 2.72, 2.81, 3.0, 3.06]}, "next_atom_beyond_those_A": 3.46, "Voronoi_volume_A3": 17.8, "Bader_charge_e": 0.02}, "top_over_its_two_ends_eV": {"r²SCAN": [2.26, 2.09]}, "top_over_the_lowest_form_eV": {"r²SCAN": 2.82}}], "lowest_route_along_[-101]": {"hops_in_a_repeat": 32, "repeat_A": {"[-101]": 5.44, "[1-21]": 9.42}, "highest_hop": 3, "migration_barrier_eV": {"r²SCAN": 2.82, "PBEsol": 2.91, "RPBE": 2.63}}, "lowest_route_along_[1-21]": {"hops_in_a_repeat": 32, "repeat_A": {"[-101]": 5.44, "[1-21]": 9.42}, "highest_hop": 3, "migration_barrier_eV": {"r²SCAN": 2.82, "PBEsol": 2.91, "RPBE": 2.63}}}, {"defect": "Ta as an interstitial, or on a site beside an interstitial Ir atom", "not_calculated": "The learned potential put this defect's forms, and any routes that it found, over 1 eV above another's."}], "result": {"in the perfect crystal": {"carried_in_r²SCAN_by": "Ta in place of Ir, with one Ir vacancy", "activation_energy_eV": {"r²SCAN": 4.38, "PBEsol": 4.73, "RPBE": 4.11}}, "along [-101]": {"carried_in_r²SCAN_by": "Ta in place of Ir, with one Ir vacancy", "activation_energy_eV": {"r²SCAN": 3.85, "PBEsol": 4.21, "RPBE": 3.62}}, "along [1-21]": {"carried_in_r²SCAN_by": "Ta in place of Ir, with one Ir vacancy", "activation_energy_eV": {"r²SCAN": 3.85, "PBEsol": 4.21, "RPBE": 3.62}}, "segregation_energy_eV_negative_if_bound": {"r²SCAN": 0.13, "PBEsol": 0.09, "RPBE": 0.11}, "easiest_top_over_the_lowest_state_in_the_perfect_crystal_eV": {"r²SCAN": 3.98, "PBEsol": 4.3, "RPBE": 3.73}, "easiest_direction_less_the_perfect_crystal_eV": {"r²SCAN": -0.53, "PBEsol": -0.52, "RPBE": -0.5}, "agreement": "The methods agree on the sign. In r²SCAN, PBEsol and RPBE the activation energy is lower along the interface. They span 0.03 eV, or 6% of the largest.", "with_the_segregation_energy_counted": {"about": "That difference plus the segregation energy is the change in the activation energy of the flux of Ta, while it's dilute and in equilibrium with the perfect crystal. A strongly bound one soon fills its sites, and then gains less.", "easiest_direction_less_the_perfect_crystal_eV": {"r²SCAN": -0.4, "PBEsol": -0.43, "RPBE": -0.39}, "agreement": "The methods agree on the sign. In r²SCAN, PBEsol and RPBE that flux has a lower activation energy along the interface. They span 0.04 eV, or 9% of the largest."}, "log10_rates": {"about": "The common logarithm of (kT/h) exp(−E/kT), per second, with that activation energy as E. The prefactor is assumed, and entropies and correlation are left out, so it may be off by a few powers of ten.", "at_100_C": {"easiest direction": {"r²SCAN": -39.1, "PBEsol": -44.0, "RPBE": -36.0, "spread": 8.0}, "perfect crystal": {"r²SCAN": -46.3, "PBEsol": -51.0, "RPBE": -42.6, "spread": 8.4}}, "at_400_C": {"easiest direction": {"r²SCAN": -15.7, "PBEsol": -18.4, "RPBE": -14.0, "spread": 4.4}, "perfect crystal": {"r²SCAN": -19.6, "PBEsol": -22.3, "RPBE": -17.6, "spread": 4.7}}}}, "structures": {"of": "Ta in place of Ir, with one Ir vacancy, at the interface, relaxed in r²SCAN", "cell_A": [[10.8748, 0.0, 0.0], [-5.4374, 9.4178, 0.0], [-5.4374, 3.1393, 24.319]], "interface_at_z_A": 12.16, "symbols": "N N N N N N N N N N N N N Ta Ta Ta Ta Ta Ta Ta Ta Ta Ta Ta Ta Ta Ir Ir Ir Ir Ir Ir Ir Ir Ir Ir Ir Ir Ir Ir Ir Ir Ta Ta Ta Ta Ta Ta Ta Ta Ta Ta Ta Ta Ta N N N N N N N N N N N N N Ta Ta Ta Ta Ta Ta Ta Ta Ta Ta Ta Ta Ta N N N N N N N N N N N N N Ta Ta Ta Ta Ta Ta Ta Ta Ta Ta Ta Ta Ta Ir Ir Ir Ir Ir Ir Ir Ir Ir Ir Ir Ir Ir Ir Ir Ir Ir Ir Ir Ir Ir Ir Ir Ir Ir Ir Ir Ir Ir Ir Ir Ir Ir Ir Ir Ir Ir Ir Ir Ir Ir Ir Ir Ir Ir Ir Ir Ir Ir Ir Ir Ir Ir Ir Ir Ir Ir Ir Ir Ir Ir Ir Ir Ir Ir Ir Ir Ir Ir Ir Ir Ir Ir Ir Ir Ir Ir Ir Ta", "lowest_form_A": [[-4.27, 4.31, 20.46], [-6.35, 6.48, 20.42], [3.69, 3.58, 20.42], [2.5, 8.65, 20.42], [1.63, 5.77, 20.4], [0.8, 2.9, 20.42], [0.4, 10.81, 20.46], [-0.44, 7.93, 20.42], [-1.3, 5.08, 20.42], [-7.56, 11.61, 20.46], [-2.55, 10.1, 20.45], [-3.4, 7.22, 20.45], [-5.48, 9.41, 20.45], [-2.58, 3.98, 21.91], [-4.75, 5.97, 21.91], [5.28, 3.02, 21.91], [-6.69, 8.13, 21.9], [3.24, 5.23, 21.88], [-3.04, 11.8, 21.9], [-8.69, 10.31, 21.91], [1.29, 7.44, 21.88], [0.36, 4.65, 21.88], [-5.88, 11.2, 21.91], [-0.79, 9.56, 21.91], [-1.69, 6.8, 21.9], [-3.81, 8.91, 21.89], [-5.08, 3.49, 24.31], [-6.48, 5.9, 24.12], [-8.05, 8.19, 24.1], [-9.35, 10.52, 24.31], [-2.43, 3.3, 24.31], [-3.69, 5.77, 24.18], [-5.12, 8.14, 24.12], [-6.58, 10.38, 24.18], [0.36, 3.32, 24.12], [-1.06, 5.6, 24.1], [-2.48, 8.16, 24.12], [-3.82, 10.44, 24.12], [3.12, 3.53, 24.1], [1.63, 5.77, 24.04], [0.14, 8.1, 24.12], [-1.15, 10.58, 24.18], [-2.58, 3.96, 13.2], [-4.73, 5.95, 13.28], [5.29, 3.02, 13.29], [4.18, 8.12, 13.29], [3.25, 5.22, 13.33], [2.41, 2.35, 13.29], [2.16, 10.29, 13.27], [1.3, 7.43, 13.33], [0.35, 4.62, 13.31], [-0.44, 1.72, 13.27], [-0.81, 9.54, 13.3], [-1.7, 6.78, 13.28], [-3.8, 8.88, 13.3], [-4.25, 4.3, 14.72], [4.53, 6.47, 14.78], [3.7, 3.56, 14.78], [2.5, 8.64, 14.77], [1.63, 5.76, 14.79], [0.79, 2.88, 14.76], [0.4, 10.8, 14.73], [-0.44, 7.91, 14.78], [-1.31, 5.05, 14.75], [-2.12, 2.15, 14.71], [-2.54, 10.09, 14.74], [-3.4, 7.2, 14.74], [-5.47, 9.38, 14.74], [-2.56, 3.83, 16.13], [-4.66, 5.99, 16.16], [5.4, 3.09, 16.16], [-6.73, 8.18, 16.16], [3.3, 5.27, 16.18], [2.47, 2.37, 16.16], [2.06, 10.35, 16.15], [1.22, 7.45, 16.18], [0.37, 4.55, 16.17], [-5.9, 11.08, 16.15], [-0.87, 9.61, 16.17], [-1.73, 6.72, 16.16], [-3.81, 8.9, 16.16], [-4.23, 4.31, 17.59], [-6.32, 6.49, 17.6], [3.72, 3.57, 17.6], [2.48, 8.67, 17.6], [1.63, 5.76, 17.6], [0.79, 2.86, 17.59], [0.38, 10.83, 17.6], [-0.46, 7.93, 17.6], [-1.32, 5.04, 17.59], [-7.57, 11.57, 17.59], [-2.55, 10.1, 17.6], [-3.4, 7.21, 17.59], [-5.48, 9.39, 17.6], [-2.56, 3.84, 19.03], [-4.66, 6.0, 19.03], [5.39, 3.1, 19.03], [-6.73, 8.19, 19.03], [3.3, 5.28, 19.02], [-2.97, 11.8, 19.03], [-8.82, 10.36, 19.03], [1.22, 7.46, 19.02], [0.37, 4.57, 19.02], [-5.9, 11.09, 19.03], [-0.87, 9.62, 19.03], [-1.73, 6.73, 19.03], [-3.81, 8.91, 19.03], [-3.82, 8.92, 2.2], [0.28, 1.91, 2.13], [-1.12, 4.22, 2.1], [-2.5, 6.56, 2.13], [-1.05, 8.88, 2.14], [3.03, 1.81, 2.14], [1.65, 4.21, 2.1], [0.26, 6.55, 2.09], [1.66, 8.94, 2.1], [5.73, 1.83, 2.1], [4.35, 4.18, 2.11], [2.98, 6.6, 2.1], [4.36, 8.97, 2.13], [8.43, 1.88, 2.1], [7.03, 4.2, 2.09], [5.65, 6.56, 2.14], [-2.44, 8.11, 4.33], [1.63, 1.09, 4.37], [0.26, 3.46, 4.3], [-1.09, 5.79, 4.33], [0.29, 8.13, 4.33], [4.36, 1.06, 4.34], [2.98, 3.43, 4.33], [1.63, 5.78, 4.31], [2.99, 8.14, 4.34], [7.08, 1.08, 4.33], [5.71, 3.43, 4.3], [4.32, 5.78, 4.32], [-5.18, 8.14, 4.37], [-1.09, 1.1, 4.34], [-2.45, 3.44, 4.32], [-3.83, 5.78, 4.33], [-1.08, 7.37, 6.56], [-2.45, 9.73, 6.56], [1.62, 2.66, 6.58], [0.28, 5.0, 6.55], [1.63, 7.35, 6.58], [0.28, 9.73, 6.55], [4.32, 2.66, 6.54], [2.98, 5.01, 6.57], [4.34, 7.34, 6.57], [2.98, 9.73, 6.6], [7.07, 2.65, 6.53], [5.7, 4.99, 6.52], [-3.8, 7.36, 6.55], [-5.2, 9.72, 6.57], [-1.11, 2.65, 6.56], [-2.43, 5.0, 6.53], [0.26, 6.58, 8.8], [-1.11, 8.97, 8.78], [1.64, 4.22, 8.79], [2.98, 6.59, 8.79], [1.6, 8.93, 8.76], [4.36, 4.25, 8.75], [5.75, 6.57, 8.77], [4.36, 8.89, 8.76], [5.7, 1.9, 8.71], [7.1, 4.24, 8.68], [-2.42, 6.6, 8.75], [-3.81, 8.93, 8.77], [0.19, 1.83, 8.76], [-1.06, 4.21, 8.73], [1.62, 5.78, 11.18], [0.16, 8.09, 11.1], [-1.11, 10.6, 11.04], [3.08, 3.54, 11.09], [4.36, 5.87, 11.06], [2.84, 8.17, 11.08], [1.6, 10.53, 10.82], [5.79, 3.48, 10.88], [-3.7, 5.76, 10.99], [-5.13, 8.1, 11.08], [-6.64, 10.43, 10.96], [-2.43, 3.24, 10.73], [-1.05, 5.64, 11.07], [-2.45, 8.19, 11.06], [-3.87, 10.46, 11.08], [0.3, 3.36, 11.02], [2.94, 1.88, 8.8]], "top_of_the_easiest_route_A": [[-4.27, 4.31, 20.46], [-6.35, 6.48, 20.42], [3.69, 3.58, 20.42], [2.5, 8.65, 20.42], [1.63, 5.77, 20.4], [0.8, 2.9, 20.42], [0.4, 10.81, 20.46], [-0.44, 7.93, 20.42], [-1.3, 5.08, 20.42], [-7.56, 11.61, 20.46], [-2.55, 10.1, 20.45], [-3.4, 7.22, 20.45], [-5.48, 9.41, 20.45], [-2.58, 3.98, 21.91], [-4.75, 5.97, 21.91], [5.28, 3.02, 21.91], [-6.69, 8.13, 21.9], [3.24, 5.23, 21.88], [-3.04, 11.8, 21.9], [-8.69, 10.31, 21.91], [1.29, 7.44, 21.88], [0.36, 4.65, 21.88], [-5.88, 11.2, 21.91], [-0.79, 9.56, 21.91], [-1.69, 6.8, 21.9], [-3.81, 8.91, 21.89], [-5.08, 3.49, 24.31], [-6.48, 5.9, 24.12], [-8.05, 8.19, 24.1], [-9.35, 10.52, 24.31], [-2.43, 3.3, 24.31], [-3.69, 5.77, 24.18], [-5.12, 8.14, 24.12], [-6.58, 10.38, 24.18], [0.36, 3.32, 24.12], [-1.06, 5.6, 24.1], [-2.48, 8.16, 24.12], [-3.82, 10.44, 24.12], [3.12, 3.53, 24.1], [1.63, 5.77, 24.04], [0.14, 8.1, 24.12], [-1.15, 10.58, 24.18], [-2.6, 3.95, 13.29], [-4.75, 5.91, 13.29], [5.27, 3.0, 13.29], [4.17, 8.14, 13.3], [3.24, 5.2, 13.33], [2.37, 2.35, 13.27], [2.16, 10.32, 13.28], [1.3, 7.42, 13.33], [0.33, 4.63, 13.33], [-0.5, 1.77, 13.2], [-0.79, 9.54, 13.3], [-1.7, 6.8, 13.28], [-3.77, 8.9, 13.31], [-4.27, 4.3, 14.75], [4.53, 6.47, 14.77], [3.68, 3.56, 14.77], [2.49, 8.65, 14.78], [1.62, 5.76, 14.8], [0.77, 2.88, 14.75], [0.39, 10.8, 14.75], [-0.44, 7.92, 14.78], [-1.32, 5.06, 14.77], [-2.13, 2.18, 14.73], [-2.55, 10.1, 14.75], [-3.41, 7.21, 14.74], [-5.48, 9.39, 14.73], [-2.57, 3.84, 16.16], [-4.66, 6.0, 16.16], [5.38, 3.09, 16.16], [-6.74, 8.18, 16.16], [3.29, 5.27, 16.18], [2.46, 2.37, 16.16], [2.05, 10.36, 16.16], [1.21, 7.45, 16.18], [0.36, 4.56, 16.17], [-5.9, 11.08, 16.14], [-0.88, 9.62, 16.17], [-1.73, 6.73, 16.16], [-3.82, 8.9, 16.16], [-4.24, 4.31, 17.6], [-6.32, 6.49, 17.6], [3.72, 3.58, 17.6], [2.47, 8.67, 17.6], [1.62, 5.76, 17.6], [0.79, 2.86, 17.59], [0.38, 10.83, 17.6], [-0.47, 7.94, 17.6], [-1.32, 5.04, 17.6], [-7.58, 11.57, 17.59], [-2.55, 10.11, 17.6], [-3.4, 7.21, 17.6], [-5.48, 9.4, 17.59], [-2.57, 3.84, 19.04], [-4.66, 6.0, 19.03], [5.39, 3.1, 19.04], [-6.73, 8.19, 19.03], [3.3, 5.28, 19.02], [-2.97, 11.8, 19.03], [-8.82, 10.36, 19.04], [1.22, 7.46, 19.02], [0.37, 4.57, 19.02], [-5.9, 11.09, 19.03], [-0.87, 9.62, 19.03], [-1.73, 6.74, 19.03], [-3.81, 8.91, 19.03], [-3.81, 8.92, 2.2], [0.29, 1.91, 2.12], [-1.12, 4.22, 2.1], [-2.5, 6.55, 2.13], [-1.04, 8.87, 2.13], [3.03, 1.81, 2.13], [1.66, 4.21, 2.09], [0.26, 6.54, 2.09], [1.66, 8.93, 2.1], [5.74, 1.83, 2.11], [4.35, 4.19, 2.11], [2.98, 6.58, 2.09], [4.37, 8.97, 2.13], [8.43, 1.88, 2.09], [7.04, 4.21, 2.1], [5.65, 6.56, 2.14], [-2.44, 8.1, 4.33], [1.65, 1.09, 4.34], [0.27, 3.47, 4.29], [-1.08, 5.79, 4.33], [0.29, 8.11, 4.33], [4.37, 1.05, 4.32], [2.99, 3.43, 4.32], [1.64, 5.78, 4.32], [3.01, 8.13, 4.34], [7.08, 1.06, 4.31], [5.71, 3.42, 4.3], [4.34, 5.78, 4.34], [-5.17, 8.14, 4.37], [-1.08, 1.1, 4.31], [-2.45, 3.44, 4.31], [-3.83, 5.78, 4.34], [-1.08, 7.36, 6.57], [-2.42, 9.71, 6.56], [1.65, 2.66, 6.55], [0.3, 5.0, 6.56], [1.66, 7.34, 6.58], [0.27, 9.7, 6.53], [4.34, 2.65, 6.53], [3.01, 5.02, 6.57], [4.39, 7.4, 6.66], [2.99, 9.69, 6.52], [7.07, 2.63, 6.5], [5.72, 4.99, 6.55], [-3.8, 7.4, 6.6], [-5.16, 9.76, 6.49], [-1.1, 2.65, 6.51], [-2.42, 5.01, 6.54], [0.28, 6.55, 8.81], [-1.09, 8.91, 8.75], [1.69, 4.23, 8.79], [3.02, 6.59, 8.82], [1.63, 8.89, 8.74], [5.67, 1.86, 8.7], [4.37, 4.19, 8.75], [5.79, 6.44, 8.8], [8.41, 1.76, 8.67], [7.14, 4.17, 8.71], [-2.42, 6.61, 8.77], [-5.16, 8.92, 8.89], [0.24, 1.99, 8.69], [-1.08, 4.22, 8.74], [1.65, 5.72, 11.19], [0.19, 8.06, 11.07], [-1.12, 10.54, 11.02], [3.12, 3.49, 11.08], [4.38, 5.79, 11.03], [2.82, 8.1, 11.1], [1.56, 10.43, 10.84], [5.81, 3.43, 10.89], [-3.64, 5.68, 11.02], [-5.08, 7.97, 11.25], [-6.57, 10.2, 10.83], [-2.3, 3.2, 10.92], [-1.0, 5.58, 11.09], [-2.42, 8.11, 11.06], [-3.9, 10.33, 10.97], [0.43, 3.31, 11.1], [2.91, 1.75, 8.78]]}, "run_times": ["search for forms and paths on the learned potential PET-MAD, 21 runs (107 to 187 atoms): 2 to 3,888 s each on 8 vCPUs (AMD EPYC, AMD EPYC 9755, Intel Xeon).", "search for forms and paths on the learned potential PET-MAD, 3 runs (186 to 188 atoms): 41 to 11,326 s each on 16 vCPUs (AMD EPYC, AMD EPYC 9755, Intel Xeon).", "force constants on the learned potential PET-MAD, from which DFT's optimiser starts, 24 runs (186 to 187 atoms): 63 to 293 s each on 8 vCPUs (AMD EPYC, AMD EPYC 9755, Intel Xeon).", "r²SCAN relaxations of forms, paths and saddles in the DFT code, 25 runs (186 to 187 atoms): 24 to 167 s each on one H100.", "r²SCAN single point, with a search for lower electronic states, in the DFT code, 16 runs (107 to 187 atoms): 42 to 138 s each on one H100.", "PBEsol stresses of the perfect crystal, for its lattice, in the DFT code (1 atoms): 5 s on 16 vCPUs (AMD EPYC).", "PBEsol single point, with a search for lower electronic states, in the DFT code, 7 runs (107 to 187 atoms): 22 to 50 s each on one H100.", "RPBE stresses of the perfect crystal, for its lattice, in the DFT code (1 atoms): 5 s on 16 vCPUs (AMD EPYC).", "RPBE single point, with a search for lower electronic states, in the DFT code, 7 runs (107 to 187 atoms): 25 to 50 s each on one H100.", "r²SCAN single point, with a search for lower electronic states, in the DFT code, 2 runs (108 to 187 atoms): 49 to 92 s each on one H200.", "PBEsol single point, with a search for lower electronic states, in the DFT code, 2 runs (108 to 187 atoms): 20 to 44 s each on one H200.", "RPBE single point, with a search for lower electronic states, in the DFT code, 2 runs (108 to 187 atoms): 27 to 47 s each on one H200.", "r²SCAN relaxations of forms, paths and saddles in the DFT code, 6 runs (107 to 108 atoms): 319 to 1,277 s each on 8 vCPUs (AMD EPYC 9755, Intel Xeon)."]}